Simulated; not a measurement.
{"formula": "CuI", "space_group": "F-43m", "property": "the elastic constants, and the bulk, shear and Young's moduli", "method": {"name": "small strains, starting from the crystal as relaxed in MS2", "program": "VASP 6.6.1", "run_in": "MS2", "as_run": ["VASP strained the relaxed crystal, in MS2."], "in_general": "The cell is strained slightly along each independent direction, its atoms are relaxed, and the elastic constants are read from the stresses, in the ground state's own method and magnetic order. The moduli are Hill's means for a dense polycrystal at 0 K. They say how a perfect crystal gives at first, and nothing of when it yields or breaks. Our DFT code, VASP or ABINIT gives the forces and stresses, and our own scripts fit the constants to them. Outside our DFT code they also relax the atoms, and they correct VASP's stress for its cutoff."}, "notes": ["VASP strained the relaxed crystal, in MS2."], "values": {"bulk_modulus_in_GPa": 44, "shear_modulus_in_GPa": 16, "Young's_modulus_in_GPa": 43}, "structure": {"cell": {"a": 5.971}, "sites": [["Cu", "4a", 0, 0, 0], ["I", "4c", 0.25, 0.25, 0.25]], "relaxed_in": "MS2", "starting_structure": "a measured one from the Crystallography Open Database"}, "notes_on_the_results": {"notes": ["Elastic constants in GPa (atoms relaxed under strains of about 1%): C₁₁ = 56.7, C₁₂ = 37.9, C₄₄ = 23.4.", "A polycrystal, by Hill's mean: bulk modulus 44.2 GPa, shear modulus 16.2 GPa, Young's modulus 43.4 GPa, Poisson's ratio 0.34."]}, "run_times": {"this_calculation": ["The learned potential PET-OMat, finite-difference Hessian to precondition DFT's relaxation, 2 runs (2 atoms): 9 s each on 4 vCPUs (AMD EPYC).", "VASP, MS2 relaxation in a fixed cell for the elastic constants, 2 runs (2 atoms, 7×7×7 k-mesh, 3 steps): 2.9 to 7.4 min each on 4 vCPUs (AMD EPYC).", "Together these used 42 vCPU-minutes."]}}